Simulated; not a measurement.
{"formula": "La2HBr3", "space_group": "C2/m", "property": "magnetic ground state among collinear orders", "method": {"name": "r²SCAN+rVV10", "program": "dft", "known_error": "On insulators without a U in our tests, it told rightly whether a magnet has a net moment or is an antiferromagnet in 124 of 135, missed measured ordered moments by 0.4 μB on average, and gave an order to 9 of 22 that really have none. Its competing phases and elements may have used any of our builds. Put on one zero, their energies agreed within 0.13 meV per atom in nine of ten, but about one magnetic run in fifty ended in another state."}, "notes": ["The moments are spins alone, and a site's is that within a sphere whose radius is about 0.4 of its atom's shortest bond.", "A label such as La2 counts that element's sites, in the structure's order."], "caution": "Some of these results are doubtful; see the notes after them.", "structure": {"cell": {"a": 16.972, "b": 4.109, "c": 11.086, "beta": 118.08}, "sites": [["La", "4i", 0.1005, 0, 0.4652], ["La", "4i", 0.3623, 0, 0.2084], ["H", "4i", 0.0643, 0, 0.6519], ["Br", "4i", 0.1563, 0, 0.0075], ["Br", "4i", 0.2575, 0, 0.3701], ["Br", "4i", 0.4515, 0, 0.762]], "relaxed_in": "r²SCAN+rVV10", "starting_structure": "a calculated one from the Alexandria database"}, "values": {"magnetic_order": "antiferromagnetic", "kind_of_order_is_decided_in_this_method": true, "net_moment_μB_per_formula_unit": 0.0, "site_moments_μB": {"La2": [0.13, -0.13]}, "list_of_orders": [{"order": "the ground state's order (spins opposed in all of the La2–La2 pairs at 6.06 Å and all at 7.80 Å)", "energy_meV_per_magnetic_atom": -6.2}, {"order": "spins opposed in none of the La2–La2 pairs at 6.06 Å and all at 7.80 Å", "energy_meV_per_magnetic_atom": -0.5}, {"order": "parallel spins", "energy_meV_per_magnetic_atom": 0}, {"order": "no moments", "energy_meV_per_magnetic_atom": 65}]}, "ground_state": {"method": "r²SCAN+rVV10", "program": "dft", "energy_above_hull_meV_per_atom": 53}, "notes_on_the_results": {"notes": ["By their coarse meshes of k-points, the list's energies can be several meV off.", "Spins are parallel out to 4.85 Å, and opposed in all of the La2–La2 pairs at 5.93 Å and in all at 7.22 Å. The spins form (100) layers 3.4 to 4.1 Å apart, two up and two down.", "This is the lowest state found from 13 collinear starts. The list's distances and energies, per magnetic atom, are from rougher runs with fewer k-points, on the structure relaxed from parallel spins. With the two compared states relaxed and with the full k-points, this state lies 23 meV per magnetic atom below parallel spins. Most of the moment lies outside the spheres of the atoms that count as magnetic, so these energies aren't couplings between those atoms' spins. The atoms that count as magnetic here are half of the La.", "This order ends lower than in the list, after a relaxation that strains the crystal by up to 1.2% and shifts atoms by up to 0.10 Å.", "In r²SCAN+rVV10, a gap as narrow as this crystal's is often half the real one, or less."]}}